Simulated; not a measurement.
{"series": "H going under Al₃Ta(110)", "what_changes": "the coverage", "about": "These values are gathered from the members' own records, and the series may have further members that aren't given here. A pair of members is compared in the methods that have both. The methods disagree on it if two put it in opposite orders, each by more than any stated margin, and it's otherwise too close to tell if one is within that margin. Signs are counted likewise. A percentage is null where the mean size is within the margin. Agreement between methods doesn't show that they're right.", "quantities": [{"quantity": "the shallow state's energy over that on the face, in eV", "methods_and_checks": ["Plane-wave PAW DFT in VASP 6.6.1, with its usual datasets at 450 eV. rev-vdW-DF2 made the structures, from the proposals of the learned potential PET-MAD. RPBE, BEEF-vdW and r²SCAN+rVV10 are single points on those, with all lengths scaled to each one's own lattice. The face is an ideal one, in a small cell with no other defect, and energies are electronic unless they say otherwise. The shallow zone is the first 2 to 3 Å under the face, and the deep one the next as many. The values are for one atom going under, while any others stay on the face. Our check against measurements, mostly quoted ones, had only lone atoms in pure metals, with no halogen and only two on a lattice site. It added the interstitials' zero-point energies. For the deepest H's energy against the enthalpy of solution in the bulk, in 14 cases (H), rev-vdW-DF2 was off by a mean 0.11 eV (24% of their mean size), and by 21% in the changes between them, which met our mark. The first figure is 42% in RPBE, 52% in BEEF-vdW and 23% in r²SCAN+rVV10. For the face's state against the deepest, beside the enthalpy of segregation, in 15 cases (C, S, Si and H), rev-vdW-DF2 was off by a mean 0.29 eV (23% of their mean size), and by 56% in the changes between them, which missed our mark. The first figure is 25% in RPBE, 25% in BEEF-vdW and 30% in r²SCAN+rVV10. Those on a lattice site were off by 0.70 eV (50%) and 0.75 eV (79%), against measurements that we had marked beforehand as weak. For the barriers against measured ones, most of which are of diffusion in the bulk and were set beside the inner hop's, in 15 cases (C, H, N and O), rev-vdW-DF2 was off by a mean 0.24 eV (18% of their mean size), and by 34% in the changes between them, which missed our mark. The first figure is 17% in RPBE, 19% in BEEF-vdW and 19% in r²SCAN+rVV10."], "members": [{"member": "1.4 on each nm²", "note": "The top before the deep state has a minimum on its outer side that lies 0.21 eV under that side's state, so the barrier from there is that much higher.", "rev-vdW-DF2": 0.41, "RPBE": 0.46, "BEEF-vdW": 0.53, "r²SCAN+rVV10": 0.45}, {"member": "10.0 on each nm²", "note": "The top before the deep state may be too high, as another route couldn't be settled in DFT. Its proposed saddle didn't converge.", "rev-vdW-DF2": 0.66, "RPBE": 0.7, "BEEF-vdW": 0.76, "r²SCAN+rVV10": 0.76}], "agreement": {"margin": 0.05, "all methods": {"on_each_member's_sign": {"agree": 2, "disagree": 0}, "on_each_pair's_order": {"agree": 1, "disagree": 0}}, "RPBE against rev-vdW-DF2": {"on_each_member's_sign": {"agree": 2, "disagree": 0}, "on_each_pair's_order": {"agree": 1, "disagree": 0}, "mean_difference": 0.045, "mean_absolute_difference_as_percent_of_the_mean_size": 8.4, "mean_absolute_difference_in_changes_between_members_as_percent_of_their_mean_size": 4.0}, "BEEF-vdW against rev-vdW-DF2": {"on_each_member's_sign": {"agree": 2, "disagree": 0}, "on_each_pair's_order": {"agree": 1, "disagree": 0}, "mean_difference": 0.11, "mean_absolute_difference_as_percent_of_the_mean_size": 20.6, "mean_absolute_difference_in_changes_between_members_as_percent_of_their_mean_size": 8.0}, "r²SCAN+rVV10 against rev-vdW-DF2": {"on_each_member's_sign": {"agree": 2, "disagree": 0}, "on_each_pair's_order": {"agree": 1, "disagree": 0}, "mean_difference": 0.07, "mean_absolute_difference_as_percent_of_the_mean_size": 13.1, "mean_absolute_difference_in_changes_between_members_as_percent_of_their_mean_size": 24.0}}}, {"quantity": "the deep state's energy over that on the face, in eV", "methods_and_checks": ["Plane-wave PAW DFT in VASP 6.6.1, with its usual datasets at 450 eV. rev-vdW-DF2 made the structures, from the proposals of the learned potential PET-MAD. RPBE, BEEF-vdW and r²SCAN+rVV10 are single points on those, with all lengths scaled to each one's own lattice. The face is an ideal one, in a small cell with no other defect, and energies are electronic unless they say otherwise. The shallow zone is the first 2 to 3 Å under the face, and the deep one the next as many. The values are for one atom going under, while any others stay on the face. Our check against measurements, mostly quoted ones, had only lone atoms in pure metals, with no halogen and only two on a lattice site. It added the interstitials' zero-point energies. For the deepest H's energy against the enthalpy of solution in the bulk, in 14 cases (H), rev-vdW-DF2 was off by a mean 0.11 eV (24% of their mean size), and by 21% in the changes between them, which met our mark. The first figure is 42% in RPBE, 52% in BEEF-vdW and 23% in r²SCAN+rVV10. For the face's state against the deepest, beside the enthalpy of segregation, in 15 cases (C, S, Si and H), rev-vdW-DF2 was off by a mean 0.29 eV (23% of their mean size), and by 56% in the changes between them, which missed our mark. The first figure is 25% in RPBE, 25% in BEEF-vdW and 30% in r²SCAN+rVV10. Those on a lattice site were off by 0.70 eV (50%) and 0.75 eV (79%), against measurements that we had marked beforehand as weak. For the barriers against measured ones, most of which are of diffusion in the bulk and were set beside the inner hop's, in 15 cases (C, H, N and O), rev-vdW-DF2 was off by a mean 0.24 eV (18% of their mean size), and by 34% in the changes between them, which missed our mark. The first figure is 17% in RPBE, 19% in BEEF-vdW and 19% in r²SCAN+rVV10."], "members": [{"member": "1.4 on each nm²", "note": "The top before the deep state has a minimum on its outer side that lies 0.21 eV under that side's state, so the barrier from there is that much higher.", "rev-vdW-DF2": 0.43, "RPBE": 0.47, "BEEF-vdW": 0.55, "r²SCAN+rVV10": 0.47}, {"member": "10.0 on each nm²", "note": "The top before the deep state may be too high, as another route couldn't be settled in DFT. Its proposed saddle didn't converge.", "rev-vdW-DF2": 0.72, "RPBE": 0.76, "BEEF-vdW": 0.84, "r²SCAN+rVV10": 0.81}], "agreement": {"margin": 0.05, "all methods": {"on_each_member's_sign": {"agree": 2, "disagree": 0}, "on_each_pair's_order": {"agree": 1, "disagree": 0}}, "RPBE against rev-vdW-DF2": {"on_each_member's_sign": {"agree": 2, "disagree": 0}, "on_each_pair's_order": {"agree": 1, "disagree": 0}, "mean_difference": 0.04, "mean_absolute_difference_as_percent_of_the_mean_size": 7.0, "mean_absolute_difference_in_changes_between_members_as_percent_of_their_mean_size": 0.0}, "BEEF-vdW against rev-vdW-DF2": {"on_each_member's_sign": {"agree": 2, "disagree": 0}, "on_each_pair's_order": {"agree": 1, "disagree": 0}, "mean_difference": 0.12, "mean_absolute_difference_as_percent_of_the_mean_size": 20.9, "mean_absolute_difference_in_changes_between_members_as_percent_of_their_mean_size": 0.0}, "r²SCAN+rVV10 against rev-vdW-DF2": {"on_each_member's_sign": {"agree": 2, "disagree": 0}, "on_each_pair's_order": {"agree": 1, "disagree": 0}, "mean_difference": 0.065, "mean_absolute_difference_as_percent_of_the_mean_size": 11.3, "mean_absolute_difference_in_changes_between_members_as_percent_of_their_mean_size": 17.2}}}, {"quantity": "the barrier from the face to the shallow state, in eV", "methods_and_checks": ["Plane-wave PAW DFT in VASP 6.6.1, with its usual datasets at 450 eV. rev-vdW-DF2 made the structures, from the proposals of the learned potential PET-MAD. RPBE, BEEF-vdW and r²SCAN+rVV10 are single points on those, with all lengths scaled to each one's own lattice. The face is an ideal one, in a small cell with no other defect, and energies are electronic unless they say otherwise. The shallow zone is the first 2 to 3 Å under the face, and the deep one the next as many. The values are for one atom going under, while any others stay on the face. Our check against measurements, mostly quoted ones, had only lone atoms in pure metals, with no halogen and only two on a lattice site. It added the interstitials' zero-point energies. For the deepest H's energy against the enthalpy of solution in the bulk, in 14 cases (H), rev-vdW-DF2 was off by a mean 0.11 eV (24% of their mean size), and by 21% in the changes between them, which met our mark. The first figure is 42% in RPBE, 52% in BEEF-vdW and 23% in r²SCAN+rVV10. For the face's state against the deepest, beside the enthalpy of segregation, in 15 cases (C, S, Si and H), rev-vdW-DF2 was off by a mean 0.29 eV (23% of their mean size), and by 56% in the changes between them, which missed our mark. The first figure is 25% in RPBE, 25% in BEEF-vdW and 30% in r²SCAN+rVV10. Those on a lattice site were off by 0.70 eV (50%) and 0.75 eV (79%), against measurements that we had marked beforehand as weak. For the barriers against measured ones, most of which are of diffusion in the bulk and were set beside the inner hop's, in 15 cases (C, H, N and O), rev-vdW-DF2 was off by a mean 0.24 eV (18% of their mean size), and by 34% in the changes between them, which missed our mark. The first figure is 17% in RPBE, 19% in BEEF-vdW and 19% in r²SCAN+rVV10."], "members": [{"member": "1.4 on each nm²", "note": "The top before the deep state has a minimum on its outer side that lies 0.21 eV under that side's state, so the barrier from there is that much higher.", "rev-vdW-DF2": 0.66, "RPBE": 0.73, "BEEF-vdW": 0.79, "r²SCAN+rVV10": 0.77}, {"member": "10.0 on each nm²", "note": "The top before the deep state may be too high, as another route couldn't be settled in DFT. Its proposed saddle didn't converge.", "rev-vdW-DF2": 0.86, "RPBE": 0.92, "BEEF-vdW": 0.98, "r²SCAN+rVV10": 1.03}], "agreement": {"margin": 0.05, "all methods": {"on_each_member's_sign": {"agree": 2, "disagree": 0}, "on_each_pair's_order": {"agree": 1, "disagree": 0}}, "RPBE against rev-vdW-DF2": {"on_each_member's_sign": {"agree": 2, "disagree": 0}, "on_each_pair's_order": {"agree": 1, "disagree": 0}, "mean_difference": 0.065, "mean_absolute_difference_as_percent_of_the_mean_size": 8.6, "mean_absolute_difference_in_changes_between_members_as_percent_of_their_mean_size": 5.0}, "BEEF-vdW against rev-vdW-DF2": {"on_each_member's_sign": {"agree": 2, "disagree": 0}, "on_each_pair's_order": {"agree": 1, "disagree": 0}, "mean_difference": 0.125, "mean_absolute_difference_as_percent_of_the_mean_size": 16.4, "mean_absolute_difference_in_changes_between_members_as_percent_of_their_mean_size": 5.0}, "r²SCAN+rVV10 against rev-vdW-DF2": {"on_each_member's_sign": {"agree": 2, "disagree": 0}, "on_each_pair's_order": {"agree": 1, "disagree": 0}, "mean_difference": 0.14, "mean_absolute_difference_as_percent_of_the_mean_size": 18.4, "mean_absolute_difference_in_changes_between_members_as_percent_of_their_mean_size": 30.0}}}]}